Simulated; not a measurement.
{"series": "dissociative adsorption, as the crystal changes (reaction: H₂S(g) → SH* + H*; face: (001)-β2(2×4); cover of the other sites: none; at the two atoms of one dimer (bare As and bare As))", "what_changes": "the crystal", "about": "These values are gathered from the members' own records, and the series may have further members that aren't given here. A pair of members is compared in the methods that have both. The methods disagree on it if two put it in opposite orders, each by more than any stated margin, and it's otherwise too close to tell if one is within that margin. Signs are counted likewise. A percentage is null where the mean size is within the margin. Agreement between methods doesn't show that they're right.", "quantities": [{"quantity": "the barrier from the lowest earlier minimum on the surface to the saddle, in eV"}, {"quantity": "the largest rise on the whole way from the reactants to the products, any desorption included, in eV"}, {"quantity": "the saddle's energy from the gas, in eV", "methods_and_checks": ["Plane-wave PAW DFT on slabs in the DFT code, with no zero-point terms. A learned potential proposed the structures, r²SCAN+rVV10 converged them, and any other method is a single point on those. This sort of step missed our check against measurements. Against 3 measured activation energies of hydrides' and HCl's sticking on Si(001) and Ge(001), with zero-point terms added and the lowest of our mechanisms for each, r²SCAN+rVV10 was off by 0.33 eV on average (98% of their mean size), and too low in each. On the same structures the error was 0.26 eV (77%) in HSE06-D3(BJ), 0.21 eV (62%) in rev-vdW-DF2, 0.19 eV (57%) in RPBE. An apparent activation energy of sticking is only a rough measure of the saddle's energy from the gas. RPBE has no dispersion term, so can put a state that dispersion binds, as it does a large adsorbed molecule, far too high. The methods' agreement is therefore also counted without it."], "members": [{"member": "GaAs", "note": "Its own record lists a doubt. Its barrier is out of a deeper well, in which a bond has already changed. ", "r²SCAN+rVV10": 0.54, "HSE06-D3(BJ)": 0.52, "rev-vdW-DF2": 0.53, "RPBE": 0.99}, {"member": "InAs", "note": "Its own record lists a doubt. Its barrier is out of a deeper well, in which a bond has already changed. ", "r²SCAN+rVV10": 0.56, "HSE06-D3(BJ)": 0.57, "rev-vdW-DF2": 0.52, "RPBE": 0.96}], "agreement": {"margin": 0.03, "all methods but RPBE": {"on_each_member's_sign": {"agree": 2, "disagree": 0}, "on_each_pair's_order": {"agree": 0, "disagree": 0, "too_close_to_tell": 1}}, "all methods": {"on_each_member's_sign": {"agree": 2, "disagree": 0}, "on_each_pair's_order": {"agree": 0, "disagree": 0, "too_close_to_tell": 1}}, "HSE06-D3(BJ) against r²SCAN+rVV10": {"on_each_member's_sign": {"agree": 2, "disagree": 0}, "on_each_pair's_order": {"agree": 0, "disagree": 0, "too_close_to_tell": 1}, "mean_difference": -0.005, "mean_absolute_difference_as_percent_of_the_mean_size": 2.7, "mean_absolute_difference_in_changes_between_members_as_percent_of_their_mean_size": null}, "rev-vdW-DF2 against r²SCAN+rVV10": {"on_each_member's_sign": {"agree": 2, "disagree": 0}, "on_each_pair's_order": {"agree": 0, "disagree": 0, "too_close_to_tell": 1}, "mean_difference": -0.025, "mean_absolute_difference_as_percent_of_the_mean_size": 4.5, "mean_absolute_difference_in_changes_between_members_as_percent_of_their_mean_size": null}, "RPBE against r²SCAN+rVV10": {"on_each_member's_sign": {"agree": 2, "disagree": 0}, "on_each_pair's_order": {"agree": 0, "disagree": 0, "too_close_to_tell": 1}, "mean_difference": 0.425, "mean_absolute_difference_as_percent_of_the_mean_size": 77.3, "mean_absolute_difference_in_changes_between_members_as_percent_of_their_mean_size": null}}}, {"quantity": "the adsorption energy, in eV", "methods_and_checks": ["Plane-wave PAW DFT on slabs in the DFT code, with no zero-point terms. A learned potential proposed the structures, r²SCAN+rVV10 converged them, and any other method is a single point on those. This sort of step missed our check against measurements. Against 3 measured activation energies of hydrides' and HCl's sticking on Si(001) and Ge(001), with zero-point terms added and the lowest of our mechanisms for each, r²SCAN+rVV10 was off by 0.33 eV on average (98% of their mean size), and too low in each. On the same structures the error was 0.26 eV (77%) in HSE06-D3(BJ), 0.21 eV (62%) in rev-vdW-DF2, 0.19 eV (57%) in RPBE. An apparent activation energy of sticking is only a rough measure of the saddle's energy from the gas. RPBE has no dispersion term, so can put a state that dispersion binds, as it does a large adsorbed molecule, far too high. The methods' agreement is therefore also counted without it."], "members": [{"member": "GaAs", "note": "Its own record lists a doubt. Its barrier is out of a deeper well, in which a bond has already changed. ", "r²SCAN+rVV10": -0.78, "HSE06-D3(BJ)": -0.89, "rev-vdW-DF2": -0.66, "RPBE": -0.2}, {"member": "InAs", "note": "Its own record lists a doubt. Its barrier is out of a deeper well, in which a bond has already changed. ", "r²SCAN+rVV10": -0.69, "HSE06-D3(BJ)": -0.76, "rev-vdW-DF2": -0.56, "RPBE": -0.15}], "agreement": {"margin": 0.03, "all methods but RPBE": {"on_each_member's_sign": {"agree": 2, "disagree": 0}, "on_each_pair's_order": {"agree": 1, "disagree": 0}}, "all methods": {"on_each_member's_sign": {"agree": 2, "disagree": 0}, "on_each_pair's_order": {"agree": 1, "disagree": 0}}, "HSE06-D3(BJ) against r²SCAN+rVV10": {"on_each_member's_sign": {"agree": 2, "disagree": 0}, "on_each_pair's_order": {"agree": 1, "disagree": 0}, "mean_difference": -0.09, "mean_absolute_difference_as_percent_of_the_mean_size": 12.2, "mean_absolute_difference_in_changes_between_members_as_percent_of_their_mean_size": 44.4}, "rev-vdW-DF2 against r²SCAN+rVV10": {"on_each_member's_sign": {"agree": 2, "disagree": 0}, "on_each_pair's_order": {"agree": 1, "disagree": 0}, "mean_difference": 0.125, "mean_absolute_difference_as_percent_of_the_mean_size": 17.0, "mean_absolute_difference_in_changes_between_members_as_percent_of_their_mean_size": 11.1}, "RPBE against r²SCAN+rVV10": {"on_each_member's_sign": {"agree": 2, "disagree": 0}, "on_each_pair's_order": {"agree": 1, "disagree": 0}, "mean_difference": 0.56, "mean_absolute_difference_as_percent_of_the_mean_size": 76.2, "mean_absolute_difference_in_changes_between_members_as_percent_of_their_mean_size": 44.4}}}, {"quantity": "the reaction energy, in eV", "methods_and_checks": ["Plane-wave PAW DFT on slabs in the DFT code, with no zero-point terms. A learned potential proposed the structures, r²SCAN+rVV10 converged them, and any other method is a single point on those. This sort of step missed our check against measurements. Against 3 measured activation energies of hydrides' and HCl's sticking on Si(001) and Ge(001), with zero-point terms added and the lowest of our mechanisms for each, r²SCAN+rVV10 was off by 0.33 eV on average (98% of their mean size), and too low in each. On the same structures the error was 0.26 eV (77%) in HSE06-D3(BJ), 0.21 eV (62%) in rev-vdW-DF2, 0.19 eV (57%) in RPBE. An apparent activation energy of sticking is only a rough measure of the saddle's energy from the gas. RPBE has no dispersion term, so can put a state that dispersion binds, as it does a large adsorbed molecule, far too high. The methods' agreement is therefore also counted without it."], "members": [{"member": "GaAs", "note": "Its own record lists a doubt. Its barrier is out of a deeper well, in which a bond has already changed. ", "r²SCAN+rVV10": -0.33, "HSE06-D3(BJ)": -0.43, "rev-vdW-DF2": -0.23, "RPBE": 0.32}, {"member": "InAs", "note": "Its own record lists a doubt. Its barrier is out of a deeper well, in which a bond has already changed. ", "r²SCAN+rVV10": -0.46, "HSE06-D3(BJ)": -0.56, "rev-vdW-DF2": -0.33, "RPBE": 0.14}], "agreement": {"margin": 0.03, "all methods but RPBE": {"on_each_member's_sign": {"agree": 2, "disagree": 0}, "on_each_pair's_order": {"agree": 1, "disagree": 0}}, "all methods": {"on_each_member's_sign": {"agree": 0, "disagree": 2}, "on_each_pair's_order": {"agree": 1, "disagree": 0}}, "HSE06-D3(BJ) against r²SCAN+rVV10": {"on_each_member's_sign": {"agree": 2, "disagree": 0}, "on_each_pair's_order": {"agree": 1, "disagree": 0}, "mean_difference": -0.1, "mean_absolute_difference_as_percent_of_the_mean_size": 25.3, "mean_absolute_difference_in_changes_between_members_as_percent_of_their_mean_size": 0.0}, "rev-vdW-DF2 against r²SCAN+rVV10": {"on_each_member's_sign": {"agree": 2, "disagree": 0}, "on_each_pair's_order": {"agree": 1, "disagree": 0}, "mean_difference": 0.115, "mean_absolute_difference_as_percent_of_the_mean_size": 29.1, "mean_absolute_difference_in_changes_between_members_as_percent_of_their_mean_size": 23.1}, "RPBE against r²SCAN+rVV10": {"on_each_member's_sign": {"agree": 0, "disagree": 2}, "on_each_pair's_order": {"agree": 1, "disagree": 0}, "mean_difference": 0.625, "mean_absolute_difference_as_percent_of_the_mean_size": 158.2, "mean_absolute_difference_in_changes_between_members_as_percent_of_their_mean_size": 38.5}}}]}